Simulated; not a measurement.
{"formula": "Ba2Ni2Ir", "space_group": "R-3m", "property": "magnetic ground state among collinear orders", "method": {"name": "r²SCAN+rVV10", "program": "dft", "known_error": "On metals of V to Ni other than oxides and halides in our tests, it told rightly whether a magnet has a net moment or is an antiferromagnet in 82 of 96, made strong magnets' net moments 14% too large on average, and gave moments to 13 of 22 that have no magnetic order. Its competing phases and elements may have used any of our builds. Put on one zero, their energies agreed within 0.13 meV per atom in nine of ten, but about one magnetic run in fifty ended in another state."}, "notes": ["The values leave out spin–orbit coupling."], "values": {"magnetic_order": "none", "kind_of_order_is_decided_in_this_method": true, "net_moment_μB_per_formula_unit": 0.0}, "structure": {"cell": {"a": 4.237, "c": 27.831}, "sites": [["Ba", "6c", 0, 0, 0.422], ["Ni", "6c", 0, 0, 0.3224], ["Ir", "3a", 0, 0, 0]], "relaxed_in": "r²SCAN+rVV10", "starting_structure": "a calculated one from the Alexandria database"}, "ground_state": {"method": "r²SCAN+rVV10", "program": "dft", "energy_above_hull_meV_per_atom": 4}, "notes_on_the_results": {"notes": ["No lower state came from starting with parallel spins."]}}